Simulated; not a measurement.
{"formula": "KLi2BiCl6", "space_group": "R-3", "property": "electric field gradients and quadrupole couplings", "method": {"name": "r²SCAN+rVV10", "program": "dft", "known_error": "In our tests on 74 crystals, 83 quadrupole couplings of various elements lay typically 10% from the measured ones, and within 25% four times in five, though small ones can be far off."}, "notes": ["The gradients are for atoms at rest. Vzz is the tensor's principal value of largest size. A coupling is the size of eQVzz/h, for the isotope's tabulated quadrupole moment Q (Stone, IAEA, INDC(NDS)-0833, 2021, and for Bi arXiv:2503.19488). The gradients are calculated with harder PAW data than usual, which can change the gradients at elements other than Bi by about a tenth.", "Spin–orbit coupling is left out, which can move the gradients at and beside Bi. In our tests it moved some heavy elements' by next to nothing, and Bi's in Bi₂Se₃ by over half.", "The remaining notes are on the crystal's structure and ground state.", "Without spin–orbit coupling, the gap in r²SCAN+rVV10 of a compound of Pb, Bi or Po can be far wider than the real one, as it is in PbTe and Bi₂Te₃.", "With spin–orbit coupling a gap in r²SCAN+rVV10 is usually too narrow, so it needn't be nearer the real one than the gap without."], "values": {"sites": {"K": {"Vzz_1e21_V_per_m2": -1.48, "asymmetry": 0.0, "isotope": "39K", "quadrupole_coupling_size_MHz": 2.16, "highest_NQR_line_MHz": 1.08}, "Li": {"Vzz_1e21_V_per_m2": 0.0}, "Bi": {"Vzz_1e21_V_per_m2": 3.88, "asymmetry": 0.0, "Vzz_axis": "along c", "isotope": "209Bi", "quadrupole_coupling_size_MHz": 39.6, "highest_NQR_line_MHz": 6.6}, "Cl": {"Vzz_1e21_V_per_m2": 7.69, "asymmetry": 0.14, "isotope": "35Cl", "quadrupole_coupling_size_MHz": 15.2, "highest_NQR_line_MHz": 7.62}}}, "structure": {"cell": {"a": 6.572, "c": 22.239}, "sites": [["K", "3a", 0, 0, 0], ["Li", "6c", 0, 0, 0.1719], ["Bi", "3b", 0, 0, 0.5], ["Cl", "18f", -0.0007, 0.348, 0.5654]], "relaxed_in": "r²SCAN+rVV10", "starting_structure": "a calculated one from the Alexandria database"}, "ground_state": {"method": "r²SCAN+rVV10", "program": "dft", "energy_above_hull_meV_per_atom": 33, "magnetic_order": "none"}, "notes_on_the_results": {"notes": ["By Löwdin's projections, Bi's p orbital along the axis of Vzz holds 0.59 electrons, and the two across it 0.61 each on average. These counts move charge from anions to cations, so they compare only between sites with like neighbours, and to about 0.03 electron. In our tests an imbalance of under 0.2 electron followed the gradient poorly.", "At Li, Vzz is under 0.005 in size, and is counted as zero."]}, "run_times": {"this_property": ["r²SCAN+rVV10 single point with electric field gradients (10 atoms, 196 k-points, 800 eV cutoff): 16 s on 16 vCPUs (Intel Xeon).", "r²SCAN+rVV10 single point (10 atoms, 196 k-points): 9 s on 16 vCPUs (Intel Xeon).", "Together these used 6.7 vCPU-minutes."]}}